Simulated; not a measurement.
{"formula": "GeSe", "space_group": "P6_3mc", "property": "orbital make-up of the electronic states", "method": {"name": "r²SCAN+rVV10, with Löwdin's projections of the states", "program": "our DFT code", "known_error": "In our tests on 61 crystals, our DFT code and VASP agreed within 0.05 eV on a centre and 1 point on a share nine times in ten, but another choice of orbitals often changes a share by 10 to 60% of itself, and typically moves a centre by 0.1 eV, or by 0.3 for an early metal's d and 0.7 for a metal's p."}, "notes": ["Our DFT code projects the states on free atoms' orbitals, made orthogonal by Löwdin's method, and our own script averages over energy, so counts and shares are approximate.", "A shell's centre is the mean energy of the middle 80% of its filled states, over all its element's atoms, and its marks are the means around their 10% and 90% points. Its count includes its share of the bonds, so a formally empty shell has one too.", "Energies are from the valence-band top, and states are counted down to −17 eV. A shell may have gaps between its marks, so its centre is a mean and needn't be a level. Weight in a distant band can pull a mark far out, and the centre too.", "The shares of the highest filled and the lowest empty state are means over any states that are degenerate with them. Those within 0.3 eV can differ, since a flatter band nearby can outweigh that state.", "The rest of the states lies in shells that aren't named, such as most elements' outer s, or in no orbital, as between the atoms.", "These states are calculated without spin–orbit coupling, which would split Se 4p."], "caution": "The crystal's structure or ground state is in some doubt; see the notes after the results.", "structure": {"cell": {"a": 3.753, "c": 15.551}, "sites": [["Ge", "2a", 0, 0, 0], ["Ge", "2b", "1/3", "2/3", 0.1247], ["Se", "2b", "1/3", "2/3", 0.414], ["Se", "2b", "1/3", "2/3", 0.7108]], "relaxed_in": "r²SCAN+rVV10", "starting_structure": "a calculated one from the Open Quantum Materials Database"}, "values": {"filled_shells": {"Ge 4s": {"electrons_per_atom": 1.6, "centre_eV": -8.66, "lower_mark_eV": -13.2, "upper_mark_eV": -2.4}, "Ge 4p": {"electrons_per_atom": 2.2, "centre_eV": null, "lower_mark_eV": null, "upper_mark_eV": -2.6}, "Se 4p": {"electrons_per_atom": 4.3, "centre_eV": -4.23, "lower_mark_eV": -7.9, "upper_mark_eV": -2.2}}, "shares_within_0.3_eV_of_the_valence_band_top_percent": {"Se 4p": 56, "Ge 4s": 27, "Ge 4p": 12, "the rest": 5}, "shares_within_0.3_eV_of_the_conduction_band_bottom_percent": {"Ge 4p": 41, "Se 4p": 29, "Ge 4s": 18, "the rest": 12}, "shares_of_the_highest_filled_state_percent": {"Se 4p": 61, "Ge 4s": 27, "Ge 4p": 4, "the rest": 7}, "shares_of_the_lowest_empty_state_percent": {"Ge 4p": 43, "Se 4p": 27, "Ge 4s": 18, "the rest": 13}}, "ground_state": {"method": "r²SCAN+rVV10", "program": "our DFT code", "energy_above_hull_meV_per_atom": 0, "magnetic_order": "none"}, "notes_on_the_results": {"notes": ["Part of Ge 4p lies far down, among the s bands, which pull its lower mark down to −13.5 eV, and can pull its centre too, which comes out at −5.59 eV, so neither is given as a value.", "The remaining notes are on the crystal's structure and ground state.", "In r²SCAN+rVV10, a gap as narrow as this crystal's is often half the real one, or less."]}, "run_times": {"this_property": ["Our DFT code, r²SCAN+rVV10 single point with density of states (8 atoms, 243 k-points, 1,156-point k-mesh for the density of states): 17 s on 16 vCPUs (AMD EPYC)."]}}